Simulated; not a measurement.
{"formula": "CsAuI2", "space_group": "C2/m", "property": "effective masses", "method": {"name": "r²SCAN+rVV10 without spin–orbit coupling or phonons, as the bare bands' conductivity masses, averaged over each edge's carriers at 300 K", "program": "The DFT code and BoltzTraP2 26.3.1", "known_error": "In our tests against HSE06 with spin–orbit coupling, r²SCAN's mean masses were 8% off for the electrons of 12 semiconductors and 13% off for the holes of nine, which were mostly too light."}, "notes": ["A carrier's mass is the harmonic mean over directions.", "The distance to the next band is the least at one k-point, among the states within 0.1 eV of the edge.", "Spin–orbit coupling on its heavy atoms can change the masses markedly.", "Coordinates of k are in the reciprocal axes of the conventional cell.", "The remaining notes are on the crystal's structure and ground state.", "In our tests on compounds of Rh, Ir, Pd, Pt or Au with oxygen or a halogen, the gap in r²SCAN+rVV10 was typically 30 to 50% narrower than HSE06's, which may itself be too wide.", "With spin–orbit coupling a gap in r²SCAN+rVV10 is usually too narrow, so it needn't be nearer the real one than the gap without."], "caution": "Some of these results are doubtful; see the notes after them.", "values": {"electron_mass_mₑ": 0.62, "electron_masses_by_direction_mₑ": {"at 19° from [101]": 0.29, "along b": 1.3, "at 12° from [10−1]": 1.7}, "electron_density_of_states_mass_mₑ": 0.85, "effective_density_of_conduction_states_at_300_K_per_cm3": 2e+19, "conduction_bottom_at": "zone-boundary point k = (0, 1, 0)", "distance_to_the_next_conduction_band_eV": 1.17, "hole_mass_mₑ": 1.6, "hole_masses_by_direction_mₑ": {"at 7° from [101]": 1.1, "along b": 1.9, "along [10−1]": 2.2}, "hole_density_of_states_mass_mₑ": 3.7, "effective_density_of_valence_states_at_300_K_per_cm3": 1.8e+20, "valence_top_at": "zone-boundary point k = (0.5, 0.5, −0.5)", "distance_to_the_next_valence_band_eV": 0.1}, "structure": {"cell": {"a": 6.845, "b": 6.68, "c": 7.795, "beta": 110.47}, "sites": [["Cs", "2a", 0, 0, 0], ["Au", "2c", 0, 0, 0.5], ["I", "4i", 0.3789, 0, 0.7221]], "relaxed_in": "r²SCAN+rVV10", "starting_structure": "a calculated one from the Alexandria database"}, "ground_state": {"method": "r²SCAN+rVV10", "program": "dft", "energy_above_hull_meV_per_atom": 97, "magnetic_order": "none"}, "notes_on_the_results": {"notes": ["HSE06 puts the conduction bottom at Γ, so the electrons' masses may differ from these.", "The remaining notes are on the crystal's structure and ground state.", "The crystal's relaxation moved far from the starting structure.", "Another structure of this formula, one from Alexandria in space group P3_121, lies 8 meV per atom below the crystal."]}, "run_times": {"this_property": ["r²SCAN+rVV10 single point with band energies (4 atoms, 60 k-points, bands at 98 k-points): 22 s on 4 vCPUs (Intel Xeon).", "r²SCAN+rVV10 single point with band energies, 4 runs (4 atoms, 60 k-points): from 5 s (bands at 259 k-points) to 7 s (bands at 292 k-points) on 16 vCPUs (AMD EPYC), summing to 22 s.", "BoltzTraP2, band interpolation and Boltzmann transport (4 atoms, 3 bands, 609 irreducible k-points): 8 s on 4 vCPUs (AMD EPYC).", "Together these used 7.9 vCPU-minutes."]}}